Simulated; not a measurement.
{"formula": "LaYCo", "space_group": "P2_1/m", "property": "magnetic ground state among collinear orders", "method": {"name": "r²SCAN", "program": "dft", "known_error": "On metals of V to Ni other than oxides and halides in our tests, it told rightly whether a magnet has a net moment or is an antiferromagnet in 82 of 96, made strong magnets' net moments 14% too large on average, and gave moments to 13 of 22 that have no magnetic order. Its competing phases and elements may have used any of our builds. Put on one zero, their energies agreed within 0.13 meV per atom in nine of ten, but about one magnetic run in fifty ended in another state."}, "notes": ["r²SCAN puts the magnetic metals Cr, Fe and Co too low in energy beside many of their compounds, so one that has been made can seem unstable, most of all where that element is among its competing phases."], "structure": {"cell": {"a": 5.935, "b": 4.065, "c": 7.032, "beta": 110.22}, "sites": [["La", "2e", 0.0142, 0.25, 0.2917], ["Y", "2e", 0.5581, 0.25, 0.816], ["Co", "2e", 0.1408, 0.25, 0.9489]], "relaxed_in": "r²SCAN", "starting_structure": "a calculated one from the Alexandria database"}, "values": {"magnetic_order": "none", "kind_of_order_is_decided_in_this_method": true, "net_moment_μB_per_formula_unit": 0.0}, "ground_state": {"method": "r²SCAN", "program": "dft", "energy_above_hull_meV_per_atom": 90}, "notes_on_the_results": {"notes": ["Another structure of this formula, one from Alexandria in space group Immm, lies 18 meV per atom below the crystal.", "No lower state came from starting with parallel or opposed spins. The first, coarse run had moments, which died in the relaxation."]}}